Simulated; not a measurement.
{"formula": "Co3Ni2", "space_group": "R-3m", "property": "electric field gradients and quadrupole couplings", "method": {"name": "r²SCAN", "program": "dft", "known_error": "In our tests on 74 crystals, none a known magnet or with a U, 83 quadrupole couplings lay typically 10% from the measured ones, but small ones can be far off, and in four salts with nearly degenerate d orbitals Fe's Mössbauer splittings were mostly 1.6 to 3 times too large."}, "notes": ["The gradients are for atoms at rest. Vzz is the tensor's principal value of largest size. A coupling is the size of eQVzz/h, for the isotope's tabulated quadrupole moment Q (Stone, IAEA, INDC(NDS)-0833, 2021). A site's number counts its element's sites in the structure's order.", "The gradients are those of the magnetic state, whose order, uneven filling of the orbitals or slight distortion can give a site a gradient or an asymmetry that the structure's symmetry forbids. Where it makes a site's atoms differ, the largest is given. An NQR line leaves out the hyperfine field of that order, which would split it.", "The remaining notes are on the crystal's structure and ground state.", "r²SCAN puts the magnetic metals Cr, Fe and Co too low in energy beside many of their compounds, so one that has been made can seem unstable, most of all where that element is among its competing phases.", "r²SCAN can give a metal moments that are too large, or that the real one lacks, and can choose the wrong order."], "structure": {"cell": {"a": 2.459, "c": 30.414}, "sites": [["Co", "3a", 0, 0, 0], ["Co", "6c", 0, 0, 0.1994], ["Ni", "6c", 0, 0, 0.4]], "relaxed_in": "r²SCAN", "starting_structure": "a calculated one from the Alexandria database"}, "values": {"sites": {"Co1": {"Vzz_1e21_V_per_m2": 3.01, "asymmetry": 0.0, "Vzz_axis": "along c", "isotope": "59Co", "quadrupole_coupling_size_MHz": 30.5, "highest_NQR_line_MHz": 6.54}, "Co2": {"Vzz_1e21_V_per_m2": 1.22, "asymmetry": 0.0, "Vzz_axis": "along c", "isotope": "59Co", "quadrupole_coupling_size_MHz": 12.4, "highest_NQR_line_MHz": 2.66}, "Ni": {"Vzz_1e21_V_per_m2": 0.0}}}, "ground_state": {"method": "r²SCAN", "program": "dft", "energy_above_hull_meV_per_atom": 37, "magnetic_order": "ferromagnetic"}, "notes_on_the_results": {"notes": ["By Löwdin's projections, Co1's d orbitals hold 7.74 electrons, and dxy + dx²−y² − (dxz + dyz)/2 − dz² is +0.09, with z along the axis of Vzz; Co2's d orbitals hold 7.77 electrons, and dxy + dx²−y² − (dxz + dyz)/2 − dz² is +0.03, with z along the axis of Vzz. These counts move charge from anions to cations, so they compare only between sites with like neighbours, and to about 0.03 electron. A positive imbalance makes Vzz more positive, but uneven p orbitals, which aren't counted, often outweigh it.", "At Ni, Vzz is under 0.005 in size, and is counted as zero.", "The remaining notes are on the crystal's structure and ground state.", "Another structure of this formula, one built by analogy with a form of Fe₃Ni₂, in space group P4/mmm, lies 17 meV per atom below the crystal."]}, "run_times": {"this_property": ["r²SCAN single point with electric field gradients, 2 runs (5 atoms, spin-polarised): 55 s (4,563 k-points) and 64 s (8,575 k-points) on 16 vCPUs (AMD EPYC).", "r²SCAN single point (5 atoms, 1,600 k-points, spin-polarised): 55 s on 4 vCPUs (AMD EPYC).", "Together these used 35 vCPU-minutes."]}}